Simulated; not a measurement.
{"property": "binding of a point defect to a dislocation", "host": "C", "host_structure": "diamond-cubic", "dislocation": "Lomer edge dislocation", "burgers_vector": "1/2⟨110⟩, 2.52 Å long", "line": "⟨110⟩", "glide_plane": "{001}", "form": "5/7 ring (rings as seen along the line)", "defect": "Ti in place of C", "series": ["Substitutes for C, and its vacancy, at the Lomer edge dislocation in diamond, by defect", "Ti in place of C at the dislocations of diamond, by dislocation", "Substitutional Ti at the Lomer edge dislocation in diamond-cubic elements, by host"], "definition": "The defect's energy in the perfect crystal less that at its best place found at the core, each over the same cell without it, so that a positive value means attraction. The defect is defined by the atoms added and removed, and may take any shape. The main value has the Fermi level at the middle of each method's own gap, and on each side the charge that HSE06 makes stable there, among those found. The cores' own bands keep their filling.", "cell": "A periodic cell of 560 atoms, 10.1 Å long along the line, has two straight dislocations of opposite sign. Each lies 12 Å from the nearest other, and the cell was strained to cancel its mean stress, except along the line. One dislocation takes the defect.", "method": "Plane-wave PAW DFT in our DFT code, at 0 K, with no vibrations or spin–orbit coupling. Every run has a cutoff of 330 eV (the middle of its fade, and below the program's default for many elements) and Gaussian smearing of 0.01 eV. r²SCAN relaxed the structures, at its own lattice. The values in HSE06 and a dielectric-dependent r²SCAN hybrid (17.3% exact exchange, which is 1/ε∞ in r²SCAN) are single points on those. Each supercell's energy follows our DFT code's search for lower electronic states, magnetic ones included. The reference is a perfect supercell of 576 atoms with the same length along the line. Forces are under 0.02 eV/Å, at the k-point (¼, ¼, ¼). Charged cells have Kumagai and Oba's correction, with r²SCAN's static permittivity (a mean of 5.8), and the two cells are aligned by the potential at the atoms farthest from the cores. A charge counts only where our own test finds its carriers bound to the defect, and not spread through the cell or along a core. A carrier that only a hybrid's own relaxation would trap is missed.", "search": "At the core the learned potential PET-MAD made 57 relaxations, from unlike sites and from random leaps. At each charge of the main search another learned potential relaxed 37 starts. DFT relaxed 6 structures: the lowest of those and some sites picked for their strain or bonding, and at other charges its own lowest. The perfect crystal was searched likewise, with 7 in DFT.", "known_errors": "This kind of calculation missed its small check against measurements. In Si, r²SCAN binds neutral O 44% and neutral B 90% more strongly than measured, and neutral Au 53% more weakly, though measurements average over sites. A weaker check of sites, mostly against images of nitride alloys, passed with 9 of 10: in eight cases in GaN, AlN and diamond (four from one experiment) r²SCAN puts the solute on the observed side of the core, as its size alone would, and in GaN it picks the dislocation that gathers more Al, but not the one that gathers more Mg. Binding energies in other hosts, and the charge levels, are unchecked. In 15 repeats, a cell with 1.8 times the atoms changed r²SCAN's binding by 0.025 eV (3%) on average, and by up to 0.08 eV (20%) for a charged dopant in GaAs. In 5, a longer line changed it by 0.016 eV (1%) on average. In 29 random cases, two searches from different seeds, one twice as wide and neither with exchanges of atoms, gave main values within 0.05 eV in 25. For a vacancy and an interstitial in SiC they differed by 0.6 and 0.7 eV (19 and 66%). In 6 cases the energy at some charge differed by over 0.1 eV, so the other charges and the levels are less sure. On 67 bindings in 14 semiconductors, r²SCAN in VASP differed by 0.024 eV (2%) on average, and at most by 0.18 eV (43%), for Cu in InP. That leaves out five in which VASP ended in another spin state, and those in which it gave no value. In 58 tests of r²SCAN, PBEsol and RPBE on small cells, these settings gave forces within 0.5% of those at 600 eV with the default cores.", "doubts": ["Some of these results are doubtful; see the notes after them."], "charge": {"at_the_core": 0, "in_the_perfect_crystal": 0}, "binding_energy_eV": {"r²SCAN": 6.96, "HSE06": 7.02, "dielectric-dependent r²SCAN hybrid": 7.12}, "agreement": "All find attraction. They span 0.16 eV, or 2% of their mean size.", "by_charge": {"+1": {"r²SCAN at the core": "not calculated", "r²SCAN in the perfect crystal": "7 C at 1.80–2.21 Å, 1.0 μB, and metastable, as freeing carriers to a band gains 0.15 eV"}, "0": {"r²SCAN at the core": "5 C at 1.88–2.24 Å, 0.0 μB", "r²SCAN in the perfect crystal": "7 C at 1.80–2.19 Å, 0.0 μB", "binding_eV": {"r²SCAN": 6.96, "HSE06": 7.02}}, "−1": {"r²SCAN at the core": "5 C at 1.89–2.24 Å, 1.0 μB", "r²SCAN in the perfect crystal": "4 C at 1.85 Å, 1.0 μB", "binding_eV": {"r²SCAN": 8.32, "HSE06": 8.25}}, "−2": {"r²SCAN at the core": "4 C at 1.89–2.07 Å, 0.0 μB", "r²SCAN in the perfect crystal": "4 C at 1.85 Å, 2.0 μB, and metastable, as freeing carriers to a band gains 0.53 eV"}}, "charge_levels": {"about": "Transitions between the charges that count, in eV above the perfect crystal's valence edge, so with no shallow, hydrogen-like ones. HSE06 has only the charges that r²SCAN makes stable in or near its gap, at the core or in the crystal. The core's are given only within the window in which the clean core stays neutral, as judged by the clean array's bands and by opening a bond to trap two carriers.", "r²SCAN": {"crystal's_gap": 4.38, "in_the_perfect_crystal": {"0/−1": 3.73}, "window": [0.05, 3.5], "at_the_core": {"0/−1": 2.37, "−1/−2": 3.44}, "binding_eV_with_the_Fermi_level_at_the_window's_ends": [6.96, 8.15]}, "HSE06": {"crystal's_gap": 5.29, "in_the_perfect_crystal": {"0/−1": 4.2}, "window": [0.03, 4.49], "at_the_core": {"0/−1": 2.97, "−1/−2": 4.0}, "binding_eV_with_the_Fermi_level_at_the_window's_ends": [7.02, 8.74]}}, "by_place": {"about": "r²SCAN's binding at each unlike place that it relaxed, with the charge 0 there and in the perfect crystal. ", "columns": ["x from the core's middle (Å)", "y", "the clean site's volume (% over the crystal's)", "nearest atoms", "binding (eV)"], "rows": [[0.0, -1.2, 29.4, "5 C at 1.88–2.24 Å", 6.96], [6.0, -4.1, 0.6, "7 C at 1.81–2.20 Å", 0.82, "between the dislocations"], [-0.4, 3.4, -14.0, "7 C at 1.74–2.06 Å", -3.16]]}, "structures_in_r²SCAN": {"about": "Of the main states. Atoms are given in Å from the guest, with z along the line, and at the core y normal to {001}. The crystal's nearest neighbours are 1.54 Å apart. A Löwdin charge depends on its basis, and suits only a comparison of the two places.", "clean_core": {"period_ang": 2.52, "in_5.03_ang_of_line": {"rings_of_3_4_5_or_7_atoms": {"5": 4, "7": 4}, "atoms_without_their_four_usual_neighbours": {}}, "shortest_and_longest_bonds_ang": {"C–C": [1.44, 1.79]}, "least_and_greatest_bond_angle_deg": [98, 129]}, "at_the_core": {"ang_from_the_core's_middle": 1.2, "side": "away from the extra half-plane (stretched)", "clean_site's_Voronoi_volume_percent_over_the_crystal's": 29.4, "clean_site's_neighbours": {"C": 4}, "electron's_potential_energy_at_the_clean_site_over_the_far_atoms'_eV": -0.71, "nearest_atoms": "5 C at 1.88–2.24 Å", "ang_off_its_site": 0.52, "host_atoms_that_moved_over_0.3_bonds": 0, "Lowdin_charge_e": 1.08, "moment_added_to_the_cell_muB": 0.0, "atoms": ["Ti 0.00 0.00 0.00", "C 0.00 -1.56 1.05", "C -1.83 0.62 -0.39", "C 1.83 0.62 -0.39", "C 0.00 -1.37 -1.61", "C 0.00 -0.46 2.19", "C -1.85 1.43 0.90", "C 1.85 1.43 0.90", "C -1.64 0.51 2.15", "C 1.64 0.51 2.15"]}, "in_the_perfect_crystal": {"nearest_atoms": "7 C at 1.80–2.19 Å", "ang_off_its_site": 0.5, "host_atoms_that_moved_over_0.3_bonds": 0, "Lowdin_charge_e": 0.89, "moment_added_to_the_cell_muB": 0.0, "relaxation_volume_from_the_cell's_pressure_ang3": 11.4, "atoms": ["Ti 0.00 0.00 0.00", "C 1.17 -0.83 1.08", "C -1.52 -0.83 -0.48", "C 0.28 1.71 -0.48", "C 0.98 -0.69 -1.69", "C 0.28 -0.20 2.16", "C -2.02 -0.20 0.84", "C -0.49 1.97 0.84", "C 0.26 1.38 2.10", "C -1.22 -0.71 2.10", "C -1.96 1.38 0.83", "C 1.72 1.97 -0.42", "C 2.49 -0.18 0.90", "C -1.28 -2.28 -0.42", "C 1.00 -2.28 0.90", "C -2.02 -0.18 -1.71", "C -0.50 1.97 -1.71"]}}, "notes_on_the_results": {"doubts": ["So whatever happens over about 5 Å from a core may owe more to the cell than to a lone dislocation."]}, "run_times": ["r²SCAN relaxation of the host alone in the dipole's cell, with a search for lower electronic states, in our DFT code (560 atoms): 339 s on 8 vCPUs (AMD EPYC).", "a search of a defect's sites and shapes, with the learned potential PET-MAD, 2 runs (560 to 576 atoms): 318 to 567 s each on 16 vCPUs (AMD EPYC, Intel Xeon).", "r²SCAN relaxation of the defect in the dipole's cell, with a search for lower electronic states, in our DFT code, 6 runs (560 atoms): 18 to 32 s each on one H100.", "relaxations with a learned potential, and not DFT, 9 runs (560 to 576 atoms): 6 to 14 s each on one shared H100.", "HSE06 single point of the defect in the dipole's cell, with a search for lower electronic states, in our DFT code, 3 runs (560 atoms): 24 to 32 s each on one H100.", "HSE06 single point of the host alone in the dipole's cell, with a search for lower electronic states, in our DFT code (560 atoms): 21 s on one H200.", "r²SCAN relaxation of carriers that the clean core traps, in the dipole's cell, with a search for lower electronic states, in our DFT code, 2 runs (560 atoms): 445 to 2,390 s each on 8 vCPUs (AMD EPYC).", "dielectric-dependent r²SCAN hybrid single point of the defect in the dipole's cell, with a search for lower electronic states, in our DFT code (560 atoms): 31 s on one H100.", "dielectric-dependent r²SCAN hybrid single point of the host alone in the dipole's cell, with a search for lower electronic states, in our DFT code (560 atoms): 33 s on one H200.", "r²SCAN relaxation of the host alone in the perfect supercell, with a search for lower electronic states, in our DFT code (576 atoms): 261 s on 8 vCPUs (AMD EPYC).", "r²SCAN relaxation of the defect in the perfect supercell, with a search for lower electronic states, in our DFT code, 7 runs (576 atoms): 18 to 31 s each on one H100.", "HSE06 single point of the defect in the perfect supercell, with a search for lower electronic states, in our DFT code, 4 runs (576 atoms): 24 to 104 s each on one H100.", "HSE06 single point of the host alone in the perfect supercell, with a search for lower electronic states, in our DFT code (576 atoms): 25 s on one H200.", "dielectric-dependent r²SCAN hybrid single point of the defect in the perfect supercell, with a search for lower electronic states, in our DFT code (576 atoms): 31 s on one H100.", "dielectric-dependent r²SCAN hybrid single point of the host alone in the perfect supercell, with a search for lower electronic states, in our DFT code (576 atoms): 42 s on one H200."]}